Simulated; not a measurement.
{"formula": "Y3HfRh4", "space_group": "P4/mmm", "property": "Bader charges", "method": {"name": "r²SCAN, with Bader's analysis of the density", "program": "our DFT code", "known_error": "In our tests on over 100 crystals, our DFT code's and VASP's mean charges of an element differed by 0.01 e in the median, and by about 0.3 e at most, in perchlorates, where our DFT code's match a calculation with all the electrons."}, "notes": ["Sites are numbered by element in the order of the structure's list, and are given only where an element's atoms differ by 0.05 e or more.", "A Bader charge is not an oxidation state: in a salt it's usually smaller, and in an alloy it also counts how the atoms share the space.", "Our own script averages the atoms' charges, and gives any maximum of the density on a bond between two like atoms of a non-metal or metalloid to those atoms.", "Electrons between the atoms, as in an electride, count as an atom's unless the density has a maximum there.", "The values leave out spin–orbit coupling."], "structure": {"cell": {"a": 3.339, "c": 13.823}, "sites": [["Y", "1a", 0, 0, 0], ["Y", "2g", 0, 0, 0.2532], ["Hf", "1b", 0, 0, 0.5], ["Rh", "2h", 0.5, 0.5, 0.1285], ["Rh", "2h", 0.5, 0.5, 0.3915]], "relaxed_in": "r²SCAN", "starting_structure": "a calculated one from the Alexandria database"}, "values": {"mean_charges_e": {"Y": 1.61, "Hf": 1.68, "Rh": -1.62}, "charges_of_unlike_sites_e": {"Rh1": -1.65, "Rh2": -1.59}, "mean_basin_volumes_Å3": {"Y": 14.5, "Hf": 13.4, "Rh": 24.3}}, "ground_state": {"method": "r²SCAN", "program": "our DFT code", "energy_above_hull_meV_per_atom": 6, "magnetic_order": "none"}, "run_times": {"this_property": ["Our DFT code, r²SCAN single point with Bader charges (8 atoms, 576 k-points): 22 s on 4 vCPUs (AMD EPYC)."]}}